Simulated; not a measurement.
{"formula": "Pu2H3Cl", "space_group": "P-3m1", "property": "Bader charges", "method": {"name": "r²SCAN, with Bader's analysis of the density", "program": "our DFT code", "known_error": "In our tests on over 100 crystals, our DFT code's and VASP's mean charges of an element differed by 0.01 e in the median, and by about 0.3 e at most, in perchlorates, where our DFT code's match a calculation with all the electrons."}, "notes": ["A Bader charge is not an oxidation state: in a salt it's usually smaller, and in an alloy it also counts how the atoms share the space.", "Our own script averages the atoms' charges, and gives any maximum of the density on a bond between two like atoms of a non-metal or metalloid to those atoms.", "Electrons between the atoms, as in an electride, count as an atom's unless the density has a maximum there.", "The values leave out spin–orbit coupling.", "The remaining notes are on the crystal's structure and ground state.", "A partly filled 5f shell has several states in r²SCAN, and a calculation can end in one that is up to 0.1 eV per atom above the lowest, with another gap and another ranking of the magnetic orders. In our tests, r²SCAN's volumes for metals with moments on plutonium ran from 6% too small to 10% too large.", "The ground state's moments on plutonium are the spins alone, without the orbital moments that spin–orbit coupling brings. The real moments on plutonium, and their order, may be quite different, and in many such metals they vanish.", "DFT can miss strong correlation in the 5f bands of plutonium, so the real states at the Fermi level may be quite different.", "r²SCAN can give a metal moments that are too large, or that the real one lacks, and can choose the wrong order."], "structure": {"cell": {"a": 3.914, "c": 6.68}, "sites": [["Pu", "2d", "1/3", "2/3", 0.199], ["H", "1a", 0, 0, 0], ["H", "2d", "1/3", "2/3", 0.8481], ["Cl", "1b", 0, 0, 0.5]], "relaxed_in": "r²SCAN", "starting_structure": "a calculated one from the Alexandria database"}, "values": {"mean_charges_e": {"Pu": 1.39, "H": -0.64, "Cl": -0.86}, "mean_basin_volumes_Å3": {"Pu": 21.3, "H": 7.2, "Cl": 24.3}}, "ground_state": {"method": "r²SCAN", "program": "our DFT code", "energy_above_hull_meV_per_atom": 58, "magnetic_order": "antiferromagnetic"}, "run_times": {"this_property": ["Our DFT code, r²SCAN single point with Bader charges (12 atoms, 676 k-points, spin-polarised): 39 s on 16 vCPUs (Intel Xeon)."]}}